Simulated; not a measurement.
{"formula": "BaSr5Au4", "space_group": "C2/m", "property": "optical response and colour of a metal", "method": {"name": "r²SCAN", "program": "dft", "known_error": "In our tests on 21 metals, its reflectance near 633 nm missed the measured one by 4 percentage points in the median, but by 19 to 28 in copper, TiN and AuAl₂, and in an earlier test by 38 in VN."}, "notes": ["The spectrum is that of independent particles, without local fields or spin–orbit coupling. The free electrons' damping isn't calculated, but taken as 0.1 eV. The transitions between bands are smeared by 0.1 eV, and their lifetimes, which would smooth peaks and dips, are left out.", "A reflectance is a flat surface's at normal incidence, and the colour is that of its mirror reflection in daylight. They and ε are means over polarisations. The film is free-standing and has that mean ε, and the sunlight is AM1.5G. The sphere is far smaller than the wavelength, and a value for a range is a mean over photon energy. The dip is the lowest clear local minimum from 390 to 750 nm, and its place is only rough.", "r²SCAN puts the filled d bands of Au too high, so any transitions from them begin too low, in a true metal by some tenths of an eV.", "The lowest plasmon is taken as the first energy at which ε₁ rises through zero with an ε₂ under 2, or under 5 if that zero is sharp. The strongest peak of energy loss can lie far higher. Over 8 eV ε₁ often grazes zero, so the plasmon can be many eV wide, and another zero could have counted. Its energy hasn't been tested against measurement."], "values": {"unscreened_plasma_energy_of_free_electrons_eV": 2.58, "least_unscreened_plasma_energy_over_polarisations_eV": 2.17, "polarisation_of_plasmon_and_onset": "in the direction in which the crystal conducts best", "lowest_plasmon_eV": 9.3, "interband_onset_eV": null, "reflectance_percent": {"450 nm": 36, "550 nm": 65, "633 nm": 67, "650 nm": 67}, "permittivity_at_633_nm": {"ε1": -7.6, "ε2": 6.4}, "dip_in_reflectance": {"wavelength_nm": 410, "reflectance_percent": 15}, "interband_ε2": {"0.5 eV": 72, "0.75 eV": 52, "1 eV": 30, "1.25 eV": 18, "1.5 eV": 12, "2 eV": 6.0, "3 eV": 2.4, "5 eV": 4.8}, "plasmonic_quality_−ε1/ε2_at_633_nm": 1.2, "colour_CIELAB": {"L*": 83, "a*": -8, "b*": 27, "C*": 28}, "sunlight_absorbed_by_an_opaque_piece_percent": 37, "daylight_through_a_10_nm_film_percent": 60, "width_of_hyperbolic_range_eV": 0.0, "absorption_of_a_small_sphere_in_water_um2_per_um3": {"400 to 700 nm": 50, "700 to 1350 nm": 7.1}, "mean_interband_ε2_from_800_to_2500_nm": 34}, "structure": {"cell": {"a": 17.918, "b": 5.474, "c": 7.709, "beta": 114.92}, "sites": [["Ba", "2a", 0, 0, 0], ["Sr", "2c", 0, 0, 0.5], ["Sr", "4i", 0.3355, 0, 0.8217], ["Sr", "4i", 0.3345, 0, 0.3436], ["Au", "4i", 0.1691, 0, 0.4237], ["Au", "4i", 0.4935, 0, 0.2526]], "relaxed_in": "r²SCAN", "starting_structure": "a calculated one from the Alexandria database"}, "ground_state": {"method": "r²SCAN", "program": "dft", "energy_above_hull_meV_per_atom": 81, "magnetic_order": "none"}, "notes_on_the_results": {"notes": ["The free electrons' plasma energy is 2.58 eV (3.0 nearly perpendicular to the ab plane, 2.5 at 3° from a and 2.2 along b). The plasmon is given for light polarised in the direction in which the crystal conducts best. That polarisation's ε₁ first rises through zero at 2.87 eV, but with an ε₂ of 2.9 that is too damped to count as a plasmon. With such a loss a zero counts only if its width is under a fifth of its energy, and this one's width is 0.90 eV. The lowest zero that is sharp, or has little loss, is the plasmon at 9.30 eV.", "Up to 8 eV, the mean ε₂ of the transitions between bands has local peaks of 5.3 at 4.8 eV and 2.8 at 7.4 eV. For light polarised in the direction in which the crystal conducts best, the ε₂ of the transitions between bands is already over 1 at 0.3 eV, the lowest energy that is looked at, so no onset is given. A clear window, in which it stays under 1 just above the plasmon, is looked for only where the plasmon lies under 5 eV.", "At 633 nm, depending on the polarisation, the reflectance runs from 61 to 70%, a contrast of 9 points.", "Between 0.5 and 5 eV, a small sphere of it in water absorbs with its most prominent peak at 2.55 eV, where its cross-section for each volume is 98 μm² per μm³ and ε is −3.1 + 2.1i for the polarisation that absorbs most. The sphere's plasmon needs ε₁ near −3.5 and a small ε₂.", "From 5.82 eV to 6.39 eV, ε₁ is negative for one polarisation and positive for another, and that is the widest of several such stretches. But to count as hyperbolic it has to be larger in size than ε₂ in both, and no such range is 0.05 eV wide. Within that stretch it comes nearest at 5.97 eV, where ε is −0.35 + 2.9i nearly perpendicular to the ab plane and 0.31 + 2.6i at 7° from a."]}, "run_times": {"this_property": ["r²SCAN single point with independent-particle optics (10 atoms, 200 k-points, 100-point k-mesh for the optics, 191 bands, k·p interpolation between the k-points): 72 s on 16 vCPUs (Intel Xeon)."]}}